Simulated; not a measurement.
{"formula": "Mg2Al4Si5O18", "space_group": "P1", "property": "effective masses", "method": {"name": "r²SCAN without spin–orbit coupling or phonons, as the bare bands' conductivity masses, averaged over each edge's carriers at 300 K", "program": "The DFT code and BoltzTraP2 26.3.1", "known_error": "We have no test on bands as narrow as its holes', whose masses depend strongly on the functional, and whose real carriers often hop as small polarons, while in our tests the electrons' masses of 12 semiconductors were 8% off HSE06's."}, "notes": ["A carrier's mass is the harmonic mean over directions.", "The distance to the next band is the least at one k-point, among the states within 0.1 eV of the edge.", "Values are capped at 50 mₑ. A heavier mass is only rough, and the interpolation's noise can make it far too light.", "The remaining notes are on the crystal's structure and ground state.", "The gap in r²SCAN is typically 20 to 30% too narrow, by our tests."], "structure": {"cell": {"a": 9.38, "b": 9.708, "c": 9.777, "alpha": 60.63, "beta": 89.94, "gamma": 89.95}, "sites": [["Mg", "1a", 0, 0, 0], ["Mg", "1a", 0.0002, 0.3357, 0.3388], ["Mg", "1a", 0.5022, 0.0008, 0.9989], ["Mg", "1a", 0.5029, 0.3334, 0.3428], ["Al", "1a", 0.0004, 0.1669, 0.1687], ["Al", "1a", 0.251, 0.4118, 0.5607], ["Al", "1a", 0.5017, 0.1668, 0.1694], ["Al", "1a", 0.5009, 0.1708, 0.6641], ["Al", "1a", 0.502, 0.6676, 0.17], ["Al", "1a", 0.7507, 0.0311, 0.5618], ["Al", "1a", 0.7501, 0.5553, 0.4062], ["Al", "1a", 0.9988, 0.6671, 0.1715], ["Si", "1a", -0.0001, 0.1702, 0.6653], ["Si", "1a", 0.2489, 0.5667, 0.0362], ["Si", "1a", 0.2494, 0.784, 0.2847], ["Si", "1a", 0.2507, 0.0452, 0.3986], ["Si", "1a", 0.2514, 0.2964, 0.9356], ["Si", "1a", 0.25, 0.936, 0.7678], ["Si", "1a", 0.7505, 0.2921, 0.7792], ["Si", "1a", 0.751, 0.7699, 0.9358], ["Si", "1a", 0.7523, 0.3966, 0.0483], ["Si", "1a", 0.753, 0.9371, 0.2823], ["O", "1a", 0.0957, 0.3163, 0.5451], ["O", "1a", 0.1037, 0.022, 0.7906], ["O", "1a", 0.1091, 0.1539, 0.3224], ["O", "1a", 0.1104, 0.1849, 0.0151], ["O", "1a", 0.1102, 0.8156, 0.1714], ["O", "1a", 0.1107, 0.5348, 0.147], ["O", "1a", 0.2408, 0.7489, 0.8893], ["O", "1a", 0.2432, 0.6081, 0.4241], ["O", "1a", 0.2481, 0.439, 0.9769], ["O", "1a", 0.2483, 0.9085, 0.3504], ["O", "1a", 0.2498, 0.9716, 0.5878], ["O", "1a", 0.2538, 0.3673, 0.7528], ["O", "1a", 0.3884, 0.014, 0.803], ["O", "1a", 0.3914, 0.1849, 0.0169], ["O", "1a", 0.3917, 0.5406, 0.1377], ["O", "1a", 0.3917, 0.8132, 0.1767], ["O", "1a", 0.3922, 0.1521, 0.3222], ["O", "1a", 0.3908, 0.3163, 0.5284], ["O", "1a", 0.6, 0.5248, 0.3205], ["O", "1a", 0.6071, 0.1545, 0.5291], ["O", "1a", 0.6087, 0.322, 0.1518], ["O", "1a", 0.6096, 0.0179, 0.1746], ["O", "1a", 0.6099, 0.8033, 0.0143], ["O", "1a", 0.6122, 0.1776, 0.8103], ["O", "1a", 0.7505, 0.4359, 0.6076], ["O", "1a", 0.7505, 0.8789, 0.752], ["O", "1a", 0.7526, 0.5843, 0.9802], ["O", "1a", 0.7543, 0.7541, 0.3438], ["O", "1a", 0.7589, 0.3458, 0.912], ["O", "1a", 0.7618, 0.9841, 0.416], ["O", "1a", 0.8914, 0.0219, 0.1662], ["O", "1a", 0.8932, 0.3202, 0.1572], ["O", "1a", 0.8933, 0.8037, 0.0131], ["O", "1a", 0.8986, 0.1831, 0.7983], ["O", "1a", 0.9005, 0.5224, 0.3214], ["O", "1a", 0.9061, 0.1434, 0.5438]], "relaxed_in": "r²SCAN", "starting_structure": "a calculated one from the Alexandria database"}, "values": {"electron_mass_mₑ": 0.51, "electron_masses_by_direction_mₑ": {"at 5° from the normal to the ac plane": 0.52, "across that direction": 0.51}, "electron_density_of_states_mass_mₑ": 0.51, "effective_density_of_conduction_states_at_300_K_per_cm3": 9.1e+18, "conduction_bottom_at": "Γ", "distance_to_the_next_conduction_band_eV": 1.69, "hole_mass_mₑ": 5.6, "hole_masses_by_direction_mₑ": {"along a": 2.2, "along [01−1]": 11, "along [011]": "over 50"}, "hole_density_of_states_mass_mₑ": 6.5, "effective_density_of_valence_states_at_300_K_per_cm3": 4.1e+20, "valence_top_at": "Γ", "distance_to_the_next_valence_band_eV": 0.17}, "ground_state": {"method": "r²SCAN", "program": "dft", "energy_above_hull_meV_per_atom": 23, "magnetic_order": "none"}, "notes_on_the_results": {"notes": ["Holes, whose edge lies at Γ: 2.25 mₑ along a, 11.1 along [01−1] and 2100 along [011], with a harmonic mean of 5.62. Their density-of-states mass, with all bands and valleys, is 6.46 mₑ. At the edge's own wavevector, the next band lies 0.29 eV lower. Among the states within 0.1 eV of the edge, that vertical distance falls to about 0.17 eV.", "The remaining notes are on the crystal's structure and ground state.", "Another structure of this formula, one from the Materials Project in space group Cccm, lies 23 meV per atom below the crystal."]}, "run_times": {"this_property": ["r²SCAN single point with band energies, 5 runs (58 atoms, 3×3×3 k-mesh): from 31 s (bands at 46 k-points) to 5.2 min (bands at 185 k-points) on 16 vCPUs, summing to 17 min.", "BoltzTraP2, band interpolation and Boltzmann transport (58 atoms, 5 bands, 488 irreducible k-points): 4 s on 4 vCPUs (AMD EPYC).", "Together these used 4.6 vCPU-hours."]}}